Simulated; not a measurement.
{"formula": "BaCu2Se2", "space_group": "Pnma", "property": "point defect", "of": {"defect": "Se vacancy", "site": ["Se", "4c", 0.341, 0.25, 0.4608]}, "method": {"name": "HSE06 supercell at one k-point, with the atoms held where r²SCAN left them after a search in PBEsol, and corrected for its size", "program": "VASP 6.6.1, with our DFT code for the band gap and the permittivities, and pydefect 0.10.1 for the correction", "known_error": "Seven anion vacancies' levels were 0.5 eV from measured ones on average."}, "notes": ["The remaining notes are on the crystal's structure and ground state.", "r²SCAN puts Cu's and Ag's filled d levels too high, so such a compound's gap is typically 0.6 to 1.1 eV too narrow, and can close."], "caution": "Some of these results are doubtful; see the notes after them.", "values": {"host_band_gap_eV": 1.69, "stable_charges": [2, 0, -1], "transition_levels": [{"charges": "+2/0", "above_valence_band_eV": 0.43, "below_conduction_band_eV": 1.26}, {"charges": "0/-1", "above_valence_band_eV": 1.45, "below_conduction_band_eV": 0.23}]}, "structure": {"cell": {"a": 9.576, "b": 4.198, "c": 10.783}, "sites": [["Ba", "4c", 0.2414, 0.25, 0.1772], ["Cu", "4c", 0.0555, 0.25, 0.8885], ["Cu", "4c", 0.0783, 0.25, 0.4572], ["Se", "4c", 0.341, 0.25, 0.4608], ["Se", "4c", 0.4788, 0.25, 0.8309]], "relaxed_in": "r²SCAN", "starting_structure": "a measured one from the Crystallography Open Database"}, "ground_state": {"method": "r²SCAN", "program": "our DFT code", "energy_above_hull_meV_per_atom": 1, "magnetic_order": "none"}, "notes_on_the_results": {"notes": ["Charges from +2 to −2 were calculated, in a supercell of 60 atoms whose images lie 9.6 Å apart. There, at one mean-value k-point, away from Γ, VASP relaxed 18 defect structures with PBEsol, and then, with r²SCAN, the best at each charge that the defect held. A relaxation stops, often at its first step in the second functional, once it is predicted to gain under 4 meV more in the first or 8 meV in the second, and that gain is counted. One that runs out of steps may have up to 50 meV left. The size correction (after Kumagai and Oba) uses a static permittivity of 15.8 to 17.5 by axis. Of two sites it is on the one that is lowest at a charge of +2, by 0.29 eV in PBEsol. Its other charges were started only there, and on another site its levels may differ.", "VASP then ran HSE06 on five of the defect's structures and on the perfect cell, with the atoms held. Those are the states that were stable in r²SCAN or might become so, and the hybrid hasn't tested any other charge. The valence-band top is the perfect cell's highest level, moved by r²SCAN's step from its k-point to the true top, and the gap of 1.7 eV is HSE06's by our DFT code.", "As the Fermi level rises through the gap, the defect's charge goes from +2 to 0, then −1. (+2/0) lies 0.43 eV above the valence-band top and 1.26 eV below the conduction-band bottom. It takes more than one electron at once (negative U), and there the charge +1 lies 0.21 eV higher. (0/−1) lies 1.45 eV above the valence-band top and 0.23 eV below the conduction-band bottom.", "Counting from the valence-band top, the study from r²SCAN's energies, in the same gap, has (+2/0) at 0.35 eV; (0/−1) at 1.40 eV; (−1/−2) at 1.66 eV.", "At a charge of +2, its 4 nearest Cu (at first 2.45 to 2.62 Å away) move about 0.4 Å outwards. At a charge of 0, one Cu atom nearby moves 2.5 Å, into the empty site, and then has 3 Cu at 2.41 to 2.48 Å and 3 Ba at 3.23 to 3.28 Å. At a charge of −1, with one unpaired electron and 48% of the atoms' spin on four Cu, one Cu atom nearby moves 2.5 Å, into the empty site, and then has 3 Cu at 2.35 to 2.40 Å and 3 Ba at 3.15 to 3.18 Å.", "At a charge of 0 and −1 it has in effect become Cu on Se's site beside a vacancy of Cu. No barrier to that change was calculated, so a plain vacancy may persist, with other levels. Only the nearest neighbours are listed, so longer bonds may be left out.", "The remaining notes are on the crystal's structure and ground state.", "An estimate puts this formula's other structure higher. It rests on a stored DFT result in our DFT code's r²SCAN+D3, shifted by a fit to the scale of our DFT code's r²SCAN. Only the shift depends on a structure that a learned potential relaxed."]}, "run_times": {"this_property": ["Our DFT code, r²SCAN single point (20 atoms, 24 k-points): 17 s on 4 vCPUs (AMD EPYC).", "Our DFT code, HSE06 single point (20 atoms, 63 k-points): 2.5 min on 32 vCPUs (AMD EPYC).", "Our DFT code, r²SCAN single point with band energies (20 atoms, 63 k-points, bands at 4 k-points): 33 s on 4 vCPUs (AMD EPYC).", "Our DFT code, r²SCAN DFPT Γ-point phonons, permittivity and Born charges with their ground state (20 atoms, 60 k-points, 220-point k-mesh for the density and further k-points of its own for the field's response): 11 min on 16 vCPUs (AMD EPYC).", "pydefect, finite-size charge corrections, 22 runs: 2 to 4 s each on 4 vCPUs, summing to 54 s.", "Its runs, timed or not, include those on the perfect crystal, and the semilocal search for the defect's structures."]}}